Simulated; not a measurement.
{"formula": "La2(C3H2O6)3·6H2O", "space_group": "R32", "property": "spin–orbit splittings at the band edges", "method": {"name": "r²SCAN with spin–orbit coupling", "program": "dft", "known_error": "In our tests on 11 semiconductors with no atom heavier than tellurium, r²SCAN's split-off energies were typically 5% under the measured ones (in Carrier and Wei, arXiv:cond-mat/0403409), while its gaps are usually too narrow, and its spin splittings have had only one test against measurement (Sakano et al., arXiv:1205.3005)."}, "notes": ["The bands, and so the gap, were made self-consistent with spin–orbit coupling, with no atom moved.", "Coordinates of k are in the reciprocal axes of the conventional cell.", "The remaining notes are on the crystal's structure and ground state.", "The gap in r²SCAN+rVV10 is typically 20 to 30% too narrow, by our tests."], "values": {"r²SCAN_gap_without_the_coupling_eV": 4.52, "r²SCAN_gap_with_the_coupling_eV": 4.52, "valence_top_at": "near k = (0, 0, 1.25)", "conduction_bottom_at": "Γ", "valence_spin_splitting_meV": 10, "conduction_spin_splitting_meV": 0, "conduction_spin_splitting_coefficient_α_eV_Å": "under 0.05"}, "structure": {"cell": {"a": 9.725, "c": 21.002}, "sites": [["La", "6c", 0, 0, 0.2282], ["H", "18f", 0.0234, 0.832, 0.647], ["H", "18f", 0.0707, 0.5724, 0.7838], ["H", "18f", 0.0923, 0.8436, 0.8759], ["C", "9d", 0.462, 0, 0], ["C", "18f", 0.0189, 0.3073, 0.3918], ["O", "18f", 0.0084, 0.8259, 0.1439], ["O", "18f", 0.0351, 0.2759, 0.7602], ["O", "18f", 0.0573, 0.4929, 0.2683], ["O", "18f", 0.0589, 0.858, 0.3186]], "relaxed_in": "r²SCAN+rVV10", "starting_structure": "a measured one from the Crystallography Open Database"}, "ground_state": {"method": "r²SCAN+rVV10", "program": "dft", "energy_above_hull_meV_per_atom": 74, "magnetic_order": "none"}, "notes_on_the_results": {"notes": ["Without the coupling, the conduction edge at Γ has three levels within 110 meV. With it, the second pair of levels there lies 108 meV higher than the first, and the third 109 meV higher. The closest fit to one threefold level has a split-off energy of 2.3 meV. That doesn't count as a value, since they may be unrelated f levels of La.", "Without the coupling, the valence edge isn't a threefold level that lies clear of the other bands, so it gets no split-off energy.", "Spins at the valence edge: the band's two branches lie 10 meV apart. The edge lies 0.075 Å⁻¹ from the zone-boundary point k = (0, 0, 1.5), where time reversal makes them meet, and 8.1 meV higher than the band there. The mean of the two branches is higher at the edge too, and without the coupling the edge already lies 0.09 Å⁻¹ from that point. So it has been moved by something besides the splitting, and no linear coefficient describes it. Close to that point the band's branches part by 2αk, with α of 0.26 eV Å along [0 0 1] and next to nothing across it, which doesn't count as the edge's.", "Spins at the conduction edge: the band's two branches lie within 1 meV of each other. Near Γ they have no splitting that is linear in k, or one with a coefficient under 0.05 eV Å. The fit gives about 0.010, which is too small to be resolved here."]}, "run_times": {"this_property": ["r²SCAN single point (53 atoms, 3×3×3 k-mesh): 28 s on 4 vCPUs (AMD EPYC).", "r²SCAN single point (53 atoms, 80 k-points): 18 s on 16 vCPUs (AMD EPYC).", "r²SCAN single point with band energies, 3 runs (53 atoms, 3×3×3 k-mesh): from 15 s (bands at 7 k-points) to 24 s (bands at 31 k-points) on 16 vCPUs (AMD EPYC), summing to 56 s.", "r²SCAN+SOC single point with band energies (53 atoms, 3×3×3 k-mesh, with a search for the band edges over many further k-points): 82 s on 16 vCPUs (AMD EPYC).", "Together these used 43 vCPU-minutes."]}}